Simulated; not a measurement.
{"formula": "BaCrO4", "space_group": "Pnma", "property": "spin–orbit splittings at the band edges", "method": {"name": "r²SCAN with spin–orbit coupling", "program": "dft", "known_error": "In our tests on 11 semiconductors with no atom heavier than tellurium, r²SCAN's split-off energies were typically 5% under the measured ones (in Carrier and Wei, arXiv:cond-mat/0403409), while its gaps are usually too narrow, and its spin splittings have had only one test against measurement (Sakano et al., arXiv:1205.3005)."}, "notes": ["The bands, and so the gap, were made self-consistent with spin–orbit coupling, with no atom moved.", "The crystal has an inversion, which with time reversal keeps every level twofold, so no band's spins are split.", "Coordinates of k are in the reciprocal axes of the conventional cell.", "The remaining notes are on the crystal's structure and ground state.", "In a chromate or an alkali metal's vanadate, the gap in r²SCAN can be too wide, as four were by 15 to 23% in our tests."], "values": {"r²SCAN_gap_without_the_coupling_eV": 3.24, "r²SCAN_gap_with_the_coupling_eV": 3.24, "valence_top_at": "zone-boundary point k = (0.5, 0, 0.5)", "conduction_bottom_at": "near k = (0, 0, 0.09)", "valence_spin_splitting_meV": 0, "valence_spin_splitting_coefficient_α_eV_Å": 0, "conduction_spin_splitting_meV": 0, "conduction_spin_splitting_coefficient_α_eV_Å": 0}, "measured": ["Measured: band gap 2.63 eV.", "Measured: band gap 2.63 eV (powder, UV-visible diffuse reflectance)."], "structure": {"cell": {"a": 9.102, "b": 5.534, "c": 7.337}, "sites": [["Ba", "4c", 0.1836, 0.25, 0.1556], ["Cr", "4c", 0.058, 0.25, 0.6939], ["O", "4c", 0.1822, 0.25, 0.5334], ["O", "4c", 0.3907, 0.25, 0.8856], ["O", "8d", 0.0816, 0.0091, 0.8222]], "relaxed_in": "r²SCAN", "starting_structure": "a calculated one from the Materials Project"}, "ground_state": {"method": "r²SCAN", "program": "dft", "energy_above_hull_meV_per_atom": 0, "magnetic_order": "none"}, "notes_on_the_results": {"notes": ["Without the coupling, neither edge is a threefold level that lies clear of the other bands, so no split-off energy is given."]}, "run_times": {"this_property": ["r²SCAN+SOC single point with band energies (24 atoms, 24 k-points, with a search for the band edges): 7.9 min on 16 vCPUs (AMD EPYC)."]}}